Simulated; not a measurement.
{"formula": "K2PbHgBr6", "space_group": "R3", "property": "electric field gradients and quadrupole couplings", "method": {"name": "r²SCAN+rVV10", "program": "dft", "known_error": "These runs use's own PAW data, which differ from the ground state's."}, "notes": ["The gradients are for atoms at rest. Vzz is the tensor's principal value of largest size. A coupling is the size of eQVzz/h, for the isotope's tabulated quadrupole moment Q (Stone, IAEA, INDC(NDS)-0833, 2021). A site's number counts its element's sites in the structure's order.", "Spin–orbit coupling is left out, which can move the gradients at and beside Pb and Hg. In our tests it moved some heavy elements' by next to nothing, and Bi's in Bi₂Se₃ by over half.", "We haven't compared a gradient at Pb and Hg with measurement, so the known error doesn't cover it.", "The remaining notes are on the crystal's structure and ground state.", "With spin–orbit coupling a gap in r²SCAN+rVV10 is usually too narrow, so it needn't be nearer the real one than the gap without."], "caution": "The crystal's structure or ground state is in some doubt; see the notes after the results.", "structure": {"cell": {"a": 7.876, "c": 19.375}, "sites": [["K", "3a", 0, 0, 0], ["K", "3a", 0, 0, 0.4998], ["Pb", "3a", 0, 0, 0.2201], ["Hg", "3a", 0, 0, 0.7198], ["Br", "9b", 0.0023, 0.4017, 0.459], ["Br", "9b", 0.0779, 0.7219, 0.2965]], "relaxed_in": "r²SCAN+rVV10", "starting_structure": "a calculated one from the Alexandria database"}, "values": {"sites": {"K1": {"Vzz_1e21_V_per_m2": 1.13, "asymmetry": 0.0, "isotope": "39K", "quadrupole_coupling_size_MHz": 1.64, "highest_NQR_line_MHz": 0.821}, "K2": {"Vzz_1e21_V_per_m2": 0.77, "asymmetry": 0.0, "isotope": "39K", "quadrupole_coupling_size_MHz": 1.12, "highest_NQR_line_MHz": 0.56}, "Pb": {"Vzz_1e21_V_per_m2": 3.16, "asymmetry": 0.0}, "Hg": {"Vzz_1e21_V_per_m2": 2.32, "asymmetry": 0.0, "Vzz_axis": "along c", "isotope": "201Hg", "quadrupole_coupling_size_MHz": 21.7, "highest_NQR_line_MHz": 10.9}, "Br1": {"Vzz_1e21_V_per_m2": 25.9, "asymmetry": 0.13, "isotope": "79Br", "quadrupole_coupling_size_MHz": 193, "highest_NQR_line_MHz": 97.0}, "Br2": {"Vzz_1e21_V_per_m2": 23.3, "asymmetry": 0.14, "isotope": "79Br", "quadrupole_coupling_size_MHz": 174, "highest_NQR_line_MHz": 87.1}}}, "ground_state": {"method": "r²SCAN+rVV10", "program": "dft", "energy_above_hull_meV_per_atom": 51, "magnetic_order": "none"}, "notes_on_the_results": {"notes": ["The remaining notes are on the crystal's structure and ground state.", "Spin–orbit coupling narrows the gap in r²SCAN+rVV10 little, if at all. In our tests on such compounds of Pb, Bi or Po, that gap was typically 20 to 30% narrower than HSE06's, which may itself be too wide."]}, "run_times": {"this_property": ["r²SCAN+rVV10 single point with electric field gradients (10 atoms, 5×5×5 k-mesh): 8 s on 4 vCPUs (AMD EPYC)."]}}